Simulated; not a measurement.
{"formula": "K2Co3(SO4)3(OH)2·2H2O", "space_group": "Cmc2_1", "property": "electric field gradients and quadrupole couplings", "method": {"name": "r²SCAN+U (U = 2.3 eV on Co)", "program": "dft", "known_error": "In our tests on 74 crystals, none a known magnet or with a U, 83 quadrupole couplings lay typically 10% from the measured ones, but small ones can be far off, and in four salts with nearly degenerate d orbitals Fe's Mössbauer splittings were mostly 1.6 to 3 times too large."}, "notes": ["The gradients are for atoms at rest. Vzz is the tensor's principal value of largest size. A coupling is the size of eQVzz/h, for the isotope's tabulated quadrupole moment Q (Stone, IAEA, INDC(NDS)-0833, 2021). A site's number counts its element's sites in the structure's order.", "The gradients are those of the magnetic state, whose order, uneven filling of the orbitals or slight distortion can give a site a gradient or an asymmetry that the structure's symmetry forbids. Where it makes a site's atoms differ, the largest is given. An NQR line leaves out the hyperfine field of that order, which would split it.", "Our tests had no ²H. Where water or a CH₃, NH₃ or NH₄ group turns, a measured coupling is an average, and can be far smaller.", "The remaining notes are on the crystal's structure and ground state.", "In our tests on oxides, the gap in r²SCAN with a U missed measured ones by 0.5 eV on average, and was about as often too wide as too narrow.", "r²SCAN+U can choose the wrong magnetic order, or give one to a crystal that really has none."], "caution": "Some of these results are doubtful; see the notes after them.", "values": {"sites": {"K": {"Vzz_1e21_V_per_m2": 1.46, "asymmetry": 0.37, "isotope": "39K", "quadrupole_coupling_size_MHz": 2.13, "highest_NQR_line_MHz": 1.09}, "Co1": {"Vzz_1e21_V_per_m2": -10.1, "asymmetry": 0.28, "Vzz_axis": "at 41° to its shortest bond (to O)", "isotope": "59Co", "quadrupole_coupling_size_MHz": 102, "highest_NQR_line_MHz": 21.8}, "Co2": {"Vzz_1e21_V_per_m2": 9.46, "asymmetry": 0.33, "Vzz_axis": "at 52° to its shortest bond (to O)", "isotope": "59Co", "quadrupole_coupling_size_MHz": 96.1, "highest_NQR_line_MHz": 20.4}, "H1": {"Vzz_1e21_V_per_m2": 4.07, "asymmetry": 0.03, "isotope": "2H", "quadrupole_coupling_size_MHz": 0.281, "highest_NQR_line_MHz": 0.213}, "H2": {"Vzz_1e21_V_per_m2": 4.36, "asymmetry": 0.03, "isotope": "2H", "quadrupole_coupling_size_MHz": 0.301, "highest_NQR_line_MHz": 0.228}, "H3": {"Vzz_1e21_V_per_m2": 3.77, "asymmetry": 0.11, "isotope": "2H", "quadrupole_coupling_size_MHz": 0.261, "highest_NQR_line_MHz": 0.203}, "H4": {"Vzz_1e21_V_per_m2": 3.26, "asymmetry": 0.13, "isotope": "2H", "quadrupole_coupling_size_MHz": 0.226, "highest_NQR_line_MHz": 0.177}, "S1": {"Vzz_1e21_V_per_m2": 0.54, "asymmetry": 0.71, "isotope": "33S", "quadrupole_coupling_size_MHz": 0.904, "highest_NQR_line_MHz": 0.489}, "S2": {"Vzz_1e21_V_per_m2": 1.04, "asymmetry": 0.96, "isotope": "33S", "quadrupole_coupling_size_MHz": 1.75, "highest_NQR_line_MHz": 1.0}, "O1": {"Vzz_1e21_V_per_m2": 12.9, "asymmetry": 0.31, "isotope": "17O", "quadrupole_coupling_size_MHz": 7.96, "highest_NQR_line_MHz": 2.34}, "O2": {"Vzz_1e21_V_per_m2": 13.5, "asymmetry": 0.16, "isotope": "17O", "quadrupole_coupling_size_MHz": 8.37, "highest_NQR_line_MHz": 2.5}, "O3": {"Vzz_1e21_V_per_m2": 10.3, "asymmetry": 0.38, "isotope": "17O", "quadrupole_coupling_size_MHz": 6.4, "highest_NQR_line_MHz": 1.87}, "O4": {"Vzz_1e21_V_per_m2": 10.9, "asymmetry": 0.19, "isotope": "17O", "quadrupole_coupling_size_MHz": 6.76, "highest_NQR_line_MHz": 2.01}, "O5": {"Vzz_1e21_V_per_m2": 13.2, "asymmetry": 0.18, "isotope": "17O", "quadrupole_coupling_size_MHz": 8.14, "highest_NQR_line_MHz": 2.43}, "O6": {"Vzz_1e21_V_per_m2": 13.4, "asymmetry": 0.18, "isotope": "17O", "quadrupole_coupling_size_MHz": 8.29, "highest_NQR_line_MHz": 2.47}, "O7": {"Vzz_1e21_V_per_m2": -13.0, "asymmetry": 0.8, "isotope": "17O", "quadrupole_coupling_size_MHz": 8.07, "highest_NQR_line_MHz": 2.21}, "O8": {"Vzz_1e21_V_per_m2": 13.9, "asymmetry": 0.07, "isotope": "17O", "quadrupole_coupling_size_MHz": 8.59, "highest_NQR_line_MHz": 2.57}, "O9": {"Vzz_1e21_V_per_m2": 13.6, "asymmetry": 0.23, "isotope": "17O", "quadrupole_coupling_size_MHz": 8.4, "highest_NQR_line_MHz": 2.49}, "O10": {"Vzz_1e21_V_per_m2": 13.1, "asymmetry": 0.07, "isotope": "17O", "quadrupole_coupling_size_MHz": 8.08, "highest_NQR_line_MHz": 2.42}}}, "structure": {"cell": {"a": 17.808, "b": 7.582, "c": 9.752}, "sites": [["K", "8b", 0.1928, 0.0462, 0], ["Co", "4a", 0, 0.1976, 0.2626], ["Co", "8b", 0.0862, 0.4663, 0.5472], ["H", "4a", 0, 0.2024, 0.5126], ["H", "4a", 0, 0.4718, 0.7623], ["H", "8b", 0.0868, 0.1734, 0.7061], ["H", "8b", 0.1662, 0.2626, 0.7118], ["S", "4a", 0, 0.1822, 0.9419], ["S", "8b", 0.1755, 0.3031, 0.2751], ["O", "4a", 0, 0.0625, 0.0619], ["O", "4a", 0, 0.0782, 0.8125], ["O", "4a", 0, 0.312, 0.4614], ["O", "4a", 0, 0.4528, 0.1826], ["O", "8b", 0.0682, 0.2932, 0.942], ["O", "8b", 0.1168, 0.1628, 0.2684], ["O", "8b", 0.1239, 0.2353, 0.6506], ["O", "8b", 0.1598, 0.4264, 0.3882], ["O", "8b", 0.1778, 0.3985, 0.142], ["O", "8b", 0.2485, 0.2177, 0.2995]], "relaxed_in": "r²SCAN+U (U = 2.3 eV on Co)", "starting_structure": "a measured one from the Crystallography Open Database"}, "ground_state": {"method": "r²SCAN+U", "program": "dft", "energy_above_hull_meV_per_atom": 0, "magnetic_order": "ferrimagnetic", "kind_of_order_is_decided_in_this_method": false}, "notes_on_the_results": {"notes": ["By Löwdin's projections, Co1's d orbitals hold 7.21 electrons, and dxy + dx²−y² − (dxz + dyz)/2 − dz² is −0.35, with z along the axis of Vzz; Co2's d orbitals hold 7.21 electrons, and dxy + dx²−y² − (dxz + dyz)/2 − dz² is +0.33, with z along the axis of Vzz. These counts move charge from anions to cations, so they compare only between sites with like neighbours, and to about 0.03 electron. A positive imbalance makes Vzz more positive, but uneven p orbitals, which aren't counted, often outweigh it.", "Where the asymmetry is near 1, Vzz's sign and axis say little.", "The remaining notes are on the crystal's structure and ground state.", "The magnetic order is undecided, since the lowest states are too close to rank with confidence.", "The electrons with a U may settle in several states, and this is the lowest that a search found in this cell."]}, "run_times": {"this_property": ["r²SCAN+U single point with electric field gradients (60 atoms, 72 k-points, spin-polarised): 3.1 min on 16 vCPUs (AMD EPYC).", "r²SCAN+U single point (60 atoms, 72 k-points, spin-polarised): 3.5 min on 16 vCPUs (AMD EPYC).", "Together these used 1.8 vCPU-hours."]}}